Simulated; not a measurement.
{"series": "Capture at the levels of F_O–Si_Hf in Hf₀.₅Zr₀.₅O₂ in hafnia's polar orthorhombic form, with Hf and Zr in alternate (001) planes", "what_changes": "the charge", "about": "These values are gathered from the members' own records, and the series may have further members that aren't given here. A pair of members is compared in the methods that have both. The methods disagree on it if two put it in opposite orders, each by more than any stated margin, and it's otherwise too close to tell if one is within that margin. Signs are counted likewise. A percentage is null where the mean size is within the margin. Agreement between methods doesn't show that they're right.", "quantities": [{"quantity": "the level above the valence band, in eV", "methods_and_checks": ["DFT, in supercells of 120 to 224 sites, with the screened hybrid HSE06, r²SCAN with 1/ε∞ of exact exchange (DD-r²SCAN), the middle-range hybrid HISS and plain r²SCAN. Each has its own band edges and its own curves, along the line between the two charges' minima. A small v is a vacancy. HSE06's levels passed their lab check, missing 55 measured ones, mostly in Si, Ge and GaN, by 0.13 eV on average (10% of the gap), while HISS's and r²SCAN's failed it. HSE06's differences within a host missed by 0.14 eV, nearly their own mean size, its only three in oxides were about 0.4 eV too shallow, and no gate oxide or silicon nitride was checked."], "members": [{"member": "(+1/0)", "note": "It lies on site 2 of O's 4 kinds (2 Hf and 1 Zr at a mean 2.11 Å in the crystal). 0 is never the stable charge. Its own record has further notes. In F_O–Si_Hf(+1), Si has left its site. In F_O–Si_Hf(0), Si has left its site. The carrier lies on a few of the host's atoms. So this is probably the host's own polaron, held at most by the defect's charge and strain.", "HSE06": 5.15, "DD-r²SCAN": 5.55, "HISS": 5.85, "r²SCAN": 4.31}, {"member": "(-2/-3)", "note": "It lies on site 1 of O's 4 kinds (1 Hf and 2 Zr at a mean 2.11 Å in the crystal). Its own record has further notes. In F_O–Si_Hf(-2), F has left its site. In F_O–Si_Hf(-3), F has left its site. It's outside the gap in r²SCAN.", "HSE06": 5.38, "DD-r²SCAN": 5.89, "HISS": 6.19, "r²SCAN": 4.58}], "agreement": {"margin": 0.03, "all methods": {"on_each_member's_sign": {"agree": 2, "disagree": 0}, "on_each_pair's_order": {"disagree": 0}}, "DD-r²SCAN against HSE06": {"on_each_member's_sign": {"agree": 2, "disagree": 0}, "on_each_pair's_order": {"disagree": 0}, "mean_difference": 0.455, "mean_absolute_difference_as_percent_of_the_mean_size": 8.6, "mean_absolute_difference_in_changes_between_members_as_percent_of_their_mean_size": 47.8}, "HISS against HSE06": {"on_each_member's_sign": {"agree": 2, "disagree": 0}, "on_each_pair's_order": {"disagree": 0}, "mean_difference": 0.755, "mean_absolute_difference_as_percent_of_the_mean_size": 14.3, "mean_absolute_difference_in_changes_between_members_as_percent_of_their_mean_size": 47.8}, "r²SCAN against HSE06": {"on_each_member's_sign": {"agree": 2, "disagree": 0}, "on_each_pair's_order": {"disagree": 0}, "mean_difference": -0.82, "mean_absolute_difference_as_percent_of_the_mean_size": 15.6, "mean_absolute_difference_in_changes_between_members_as_percent_of_their_mean_size": 17.4}}}, {"quantity": "the mean of the two charges' relaxation energies, in eV", "methods_and_checks": ["DFT, in supercells of 120 to 224 sites, with the screened hybrid HSE06, r²SCAN with 1/ε∞ of exact exchange (DD-r²SCAN), the middle-range hybrid HISS and plain r²SCAN. Each has its own band edges and its own curves, along the line between the two charges' minima. A small v is a vacancy. These missed their lab check: 20 in HSE06, mostly in GaN, were too large by 0.17 eV on average (53% of their mean), as an offset and not a factor, though changes within a host were good to 28%."], "members": [{"member": "(+1/0)", "note": "It lies on site 2 of O's 4 kinds (2 Hf and 1 Zr at a mean 2.11 Å in the crystal). 0 is never the stable charge. Its own record has further notes. In F_O–Si_Hf(+1), Si has left its site. In F_O–Si_Hf(0), Si has left its site. HSE06's, DD-r²SCAN's, HISS's and r²SCAN's rest on an extended curve. The carrier lies on a few of the host's atoms. So this is probably the host's own polaron, held at most by the defect's charge and strain.", "HSE06": 1.02, "DD-r²SCAN": 1.08, "HISS": 1.06}, {"member": "(-2/-3)", "note": "It lies on site 1 of O's 4 kinds (1 Hf and 2 Zr at a mean 2.11 Å in the crystal). Its own record has further notes. In F_O–Si_Hf(-2), F has left its site. In F_O–Si_Hf(-3), F has left its site.", "HSE06": 0.67, "DD-r²SCAN": 0.7, "HISS": 0.76, "r²SCAN": 0.54}]}, {"quantity": "the classical barrier to capturing an electron, in eV, where the level is in the gap and the curves give one under 2.5", "methods_and_checks": ["DFT, in supercells of 120 to 224 sites, with the screened hybrid HSE06, r²SCAN with 1/ε∞ of exact exchange (DD-r²SCAN), the middle-range hybrid HISS and plain r²SCAN. Each has its own band edges and its own curves, along the line between the two charges' minima. A small v is a vacancy. These missed their lab check: half of 16 in HSE06 were 0.12 to 2.3 eV where the measured activation energy is under 0.09, so a high one doesn't show that the real capture is slow."], "members": [{"member": "(+1/0)", "note": "It lies on site 2 of O's 4 kinds (2 Hf and 1 Zr at a mean 2.11 Å in the crystal). 0 is never the stable charge. Its own record has further notes. In F_O–Si_Hf(+1), Si has left its site. In F_O–Si_Hf(0), Si has left its site. HSE06's, DD-r²SCAN's, HISS's and r²SCAN's rest on an extended curve. The carrier lies on a few of the host's atoms. So this is probably the host's own polaron, held at most by the defect's charge and strain.", "HSE06": 0.06, "DD-r²SCAN": 0.01, "HISS": 0.03, "r²SCAN": 0.1}, {"member": "(-2/-3)", "note": "It lies on site 1 of O's 4 kinds (1 Hf and 2 Zr at a mean 2.11 Å in the crystal). Its own record has further notes. In F_O–Si_Hf(-2), F has left its site. In F_O–Si_Hf(-3), F has left its site.", "HSE06": 0.07, "DD-r²SCAN": 0.02, "HISS": 0.07}], "agreement": {"margin": 0.03, "all methods": {"on_each_member's_sign": {"agree": 0, "disagree": 0, "too_close_to_tell": 2}, "on_each_pair's_order": {"agree": 0, "disagree": 0}}, "DD-r²SCAN against HSE06": {"on_each_member's_sign": {"agree": 0, "disagree": 0, "too_close_to_tell": 2}, "on_each_pair's_order": {"agree": 0, "disagree": 0}, "mean_difference": -0.05, "mean_absolute_difference_as_percent_of_the_mean_size": 76.9, "mean_absolute_difference_in_changes_between_members_as_percent_of_their_mean_size": null}, "HISS against HSE06": {"on_each_member's_sign": {"disagree": 0}, "on_each_pair's_order": {"agree": 0, "disagree": 0}, "mean_difference": -0.015, "mean_absolute_difference_as_percent_of_the_mean_size": 23.1, "mean_absolute_difference_in_changes_between_members_as_percent_of_their_mean_size": null}}}]}